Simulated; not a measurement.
{"formula": "V3Rh3Pt2", "space_group": "Immm", "property": "Bader charges", "method": {"name": "r²SCAN, with Bader's analysis of the density", "program": "our DFT code", "known_error": "In our tests on over 100 crystals, our DFT code's and VASP's mean charges of an element differed by 0.01 e in the median, and by about 0.3 e at most, in perchlorates, where our DFT code's match a calculation with all the electrons."}, "notes": ["Sites are numbered by element in the order of the structure's list, and are given only where an element's atoms differ by 0.05 e or more.", "A Bader charge is not an oxidation state: in a salt it's usually smaller, and in an alloy it also counts how the atoms share the space.", "Our own script averages the atoms' charges, and gives any maximum of the density on a bond between two like atoms of a non-metal or metalloid to those atoms.", "Electrons between the atoms, as in an electride, count as an atom's unless the density has a maximum there.", "The values leave out spin–orbit coupling.", "The remaining notes are on the crystal's structure and ground state.", "r²SCAN can give a metal moments that are too large, or that the real one lacks, and can choose the wrong order."], "caution": "The crystal's structure or ground state is in some doubt; see the notes after the results.", "structure": {"cell": {"a": 3.714, "b": 3.861, "c": 15.484}, "sites": [["V", "2a", 0, 0, 0], ["V", "4j", 0.5, 0, 0.3762], ["Rh", "2c", 0.5, 0.5, 0], ["Rh", "4j", 0.5, 0, 0.1202], ["Pt", "4i", 0, 0, 0.2537]], "relaxed_in": "r²SCAN", "starting_structure": "a calculated one from the Alexandria database"}, "values": {"mean_charges_e": {"V": 1.15, "Rh": -0.73, "Pt": -0.64}, "charges_of_unlike_sites_e": {"V1": 1.04, "V2": 1.2, "Rh1": -0.93, "Rh2": -0.62}, "mean_basin_volumes_Å3": {"V": 9.7, "Rh": 16.2, "Pt": 16.7}}, "ground_state": {"method": "r²SCAN", "program": "our DFT code", "energy_above_hull_meV_per_atom": 84, "magnetic_order": "antiferromagnetic"}, "notes_on_the_results": {"notes": ["The remaining notes are on the crystal's structure and ground state.", "In its magnetic order, a distortion shifts atoms by up to 0.01 Å, which is averaged out in the structure that is given."]}, "run_times": {"this_property": ["Our DFT code, r²SCAN single point with Bader charges (32 atoms, 240 k-points, spin-polarised): 11 min on 16 vCPUs (Intel Xeon)."]}}